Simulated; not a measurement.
{"formula": "LiCa2C3H", "space_group": "P4/mbm", "property": "spin–orbit splittings at the band edges", "method": {"name": "r²SCAN with spin–orbit coupling", "program": "dft", "known_error": "In our tests on 11 semiconductors with no atom heavier than tellurium, r²SCAN's split-off energies were typically 5% under the measured ones (in Carrier and Wei, arXiv:cond-mat/0403409), while its gaps are usually too narrow, and its spin splittings have had only one test against measurement (Sakano et al., arXiv:1205.3005)."}, "notes": ["The bands, and so the gap, were made self-consistent with spin–orbit coupling, with no atom moved.", "The crystal has an inversion, which with time reversal keeps every level twofold, so no band's spins are split.", "Coordinates of k are in the reciprocal axes of the conventional cell.", "The remaining notes are on the crystal's structure and ground state.", "The gap in r²SCAN is typically 20 to 30% too narrow, by our tests."], "structure": {"cell": {"a": 6.792, "c": 3.75}, "sites": [["Li", "2a", 0, 0, 0], ["Ca", "4h", 0.1815, 0.6815, 0.5], ["C", "2d", 0, 0.5, 0], ["C", "4g", 0.3624, 0.8624, 0], ["H", "2b", 0, 0, 0.5]], "relaxed_in": "r²SCAN", "starting_structure": "a measured one from the Crystallography Open Database"}, "values": {"r²SCAN_gap_without_the_coupling_eV": 1.56, "r²SCAN_gap_with_the_coupling_eV": 1.56, "valence_top_at": "Z", "conduction_bottom_at": "near k = (0.08, 0.08, 0)", "valence_spin_splitting_meV": 0, "valence_spin_splitting_coefficient_α_eV_Å": 0, "conduction_spin_splitting_meV": 0, "conduction_spin_splitting_coefficient_α_eV_Å": 0}, "ground_state": {"method": "r²SCAN", "program": "dft", "energy_above_hull_meV_per_atom": 0, "magnetic_order": "none"}, "notes_on_the_results": {"notes": ["Without the coupling, neither edge is a threefold level that lies clear of the other bands, so no split-off energy is given."]}, "run_times": {"this_property": ["r²SCAN+SOC single point with band energies (14 atoms, 48 k-points, with a search for the band edges over many further k-points): 7 s on 16 vCPUs (AMD EPYC)."]}}